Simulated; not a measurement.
{"formula": "EuFe2Al8", "space_group": "Pbam", "property": "magnetic ground state among collinear orders", "method": {"name": "r²SCAN", "program": "dft", "known_error": "On metals of V to Ni other than oxides and halides in our tests, it told rightly whether a magnet has a net moment or is an antiferromagnet in 82 of 96, made strong magnets' net moments 14% too large on average, and gave moments to 13 of 22 that have no magnetic order. Its competing phases and elements may have used any of our builds. Put on one zero, their energies agreed within 0.13 meV per atom in nine of ten, but about one magnetic run in fifty ended in another state."}, "notes": ["The moments are spins alone, and a site's is that within a sphere whose radius is about 0.4 of its atom's shortest bond.", "A label such as Fe1 counts that element's sites, in the structure's order.", "r²SCAN puts Eu's filled 4f levels too high, which narrows the gap of a compound of divalent Eu or closes it, and its volume can be 5% too small.", "Plain r²SCAN's moments in the antiferromagnetic metals that we tested were about right where the measured ones are large, but 1 to 2 μB too high where those are about 2 μB or less. Plain r²SCAN also gives moments, small or large, to many metals that have no magnetic order."], "caution": "Some of these results are doubtful; see the notes after them.", "structure": {"cell": {"a": 12.473, "b": 14.349, "c": 4.035}, "sites": [["Eu", "4g", 0.1603, 0.1811, 0], ["Fe", "4g", 0.0327, 0.5862, 0], ["Fe", "4g", 0.1474, 0.9001, 0], ["Al", "2a", 0, 0, 0], ["Al", "2d", 0, 0.5, 0.5], ["Al", "4g", 0.093, 0.7443, 0], ["Al", "4g", 0.1677, 0.4522, 0], ["Al", "4h", 0.0258, 0.8672, 0.5], ["Al", "4h", 0.0486, 0.3216, 0.5], ["Al", "4h", 0.1586, 0.6195, 0.5], ["Al", "4h", 0.1669, 0.0057, 0.5], ["Al", "4h", 0.2329, 0.8273, 0.5]], "relaxed_in": "r²SCAN", "starting_structure": "a calculated one from the Materials Project"}, "values": {"magnetic_order": "antiferromagnetic", "kind_of_order_is_decided_in_this_method": true, "net_moment_μB_per_formula_unit": 0.0, "site_moments_μB": {"Eu": [6.78, -6.78], "Fe1": [1.78, -1.78], "Fe2": [1.11, -1.11], "Al4": [0.04, -0.04]}, "list_of_orders": [{"order": "the ground state's order (spins opposed in none of the Fe1–Fe1 pairs at 2.56 Å, all at 4.03 Å, none of the Fe1–Fe2 pairs at 4.73 Å, none at 4.79 Å and none of the Eu–Fe2 pairs at 3.95 Å)", "energy_meV_per_magnetic_atom": -41}, {"order": "spins opposed in none of the Fe1–Fe1 pairs at 2.56 Å, none at 4.03 Å, none of the Fe1–Fe2 pairs at 4.73 Å, none at 4.79 Å and all of the Eu–Fe2 pairs at 3.95 Å (0.5 to 1.6 μB on Fe)", "energy_meV_per_magnetic_atom": -16.8}, {"order": "spins opposed in none of the Fe1–Fe1 pairs at 2.56 Å, all at 4.03 Å, none of the Fe1–Fe2 pairs at 4.73 Å, none at 4.79 Å and all of the Eu–Fe2 pairs at 3.95 Å", "energy_meV_per_magnetic_atom": -13.6}, {"order": "spins opposed in none of the Fe1–Fe1 pairs at 2.56 Å, none at 4.03 Å, all of the Fe1–Fe2 pairs at 4.73 Å, all at 4.79 Å and all of the Eu–Fe2 pairs at 3.95 Å (0.6 to 1.5 μB on Fe)", "energy_meV_per_magnetic_atom": 0}, {"order": "spins opposed in all of the Fe1–Fe1 pairs at 2.56 Å, all at 4.03 Å, none of the Fe1–Fe2 pairs at 4.73 Å, half at 4.79 Å and none of the Eu–Fe2 pairs at 3.95 Å (0.3 to 1.5 μB on Fe)", "energy_meV_per_magnetic_atom": 19.2}]}, "ground_state": {"method": "r²SCAN", "program": "dft", "energy_above_hull_meV_per_atom": 0}, "notes_on_the_results": {"notes": ["By their coarse meshes of k-points, the list's energies can be several meV off.", "Fe spins are parallel out to 2.60 Å, and opposed in all of the Fe1–Fe1 pairs at 4.04 Å and in all of the Fe2–Fe2 pairs at 4.04 Å. Eu spins are opposed in all of the Eu–Eu pairs at 4.04 Å. The spins form alternating (001) layers, 4.0 Å apart.", "This is the lowest state found from 61 collinear starts. The list's distances and energies, per Eu or Fe atom, are from rougher runs with fewer k-points, on the structure relaxed from parallel spins. With the two compared states relaxed and with the full k-points, this state lies 42 meV per Eu or Fe atom below the state that parallel spins led to. Some spins of a parallel start turned over by themselves, so there is no relaxed parallel state to compare with. The list leaves out further states, from −13.3 up."]}}